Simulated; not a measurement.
{"formula": "NiS2O6", "space_group": "R3", "property": "magnetic ordering temperature, exchange couplings and magnons", "method": {"name": "r²SCAN+U+rVV10 (U = 2.4 eV on Ni) fit to collinear orders' energies, with a classical Monte Carlo", "program": "The DFT code and UppASD 6.0.2", "known_error": "On oxides and fluorides with a U it was mostly too low, and came within a quarter of the measured ordering temperature for 7 of 9 in our first test but only 1 of 11 in a second, where it gave 0.1 to 2 times the measured one, and it was far too high for a ferromagnetic iodide."}, "notes": ["These values belong to the calculated collinear order, which may well not be the real one, and another order would have others.", "The couplings are from the energies of collinear orders, with the relaxed crystal held. 18 runs were made, in cells of up to 36 atoms. The k-meshes have 24 to 49 points.", "The model leaves out anisotropy, which can hold a collinear order against a small gain.", "The Curie–Weiss temperature is much rougher than an ordering temperature, and can have the wrong sign where couplings compete.", "A coupling's neighbours are the number of such pairs that an atom of its first site has, on average.", "With the same couplings, quantum spins S would have mean-field and Curie–Weiss temperatures (S + 1)/S times as large as these classical ones.", "With a U the couplings and magnons may still be too strong. Classical spins order too low, which can hide that in the temperature.", "The remaining notes are on the crystal's structure and ground state.", "In our tests on oxides of divalent Mn or Ni, the gap in r²SCAN with a U was mostly too narrow, by up to 1.8 eV.", "r²SCAN+U+rVV10 can choose the wrong magnetic order, or give one to a crystal that really has none."], "caution": "Some of these results are doubtful; see the notes after them.", "structure": {"cell": {"a": 4.888, "c": 16.311}, "sites": [["Ni", "3a", 0, 0, 0], ["S", "3a", 0, 0, 0.27], ["S", "3a", 0, 0, 0.3977], ["O", "9b", 0.0621, 0.705, 0.9171], ["O", "9b", 0.0633, 0.3564, 0.0839]], "relaxed_in": "r²SCAN+U+rVV10 (U = 2.4 eV on Ni)", "starting_structure": "a calculated one from the Alexandria database"}, "values": {"neel_temperature_K": null, "mean_field_temperature_K": null, "curie_weiss_temperature_K": -15, "model_keeps_the_order": false, "magnon_bandwidth_meV": null, "mean_spins_with_what_they_induce_μB": {"Ni": 2.0}, "chief_couplings": [{"pair": "Ni–Ni", "distance_Å": 4.89, "neighbours": 6, "spins": "67% opposed", "J_meV": -0.63}, {"pair": "Ni–Ni", "distance_Å": 6.13, "neighbours": 6, "spins": "33% opposed", "J_meV": 0.0}, {"pair": "Ni–Ni", "distance_Å": 8.47, "neighbours": 6, "spins": "67% opposed", "J_meV": 0.0}]}, "ground_state": {"method": "r²SCAN+U+rVV10", "program": "dft", "energy_above_hull_meV_per_atom": 133, "magnetic_order": "antiferromagnetic"}, "notes_on_the_results": {"notes": ["They are fitted to E = −Σ J e·e over pairs of unit vectors, so a positive J favours parallel spins. There are 6 couplings, out to 9.2 Å, which take in those of longer bonds. Of the couplings, 3 are too small to tell from none, and taken as none. The fit misses the energies by 0.00 meV per spin, where those energies span 2.5 meV per spin.", "All of one atom's couplings add up to: Ni +1.27 meV. In such a sum each counts as positive where it favours this order. In the model, parallel spins lie 2.5 meV per spin above this order, with the structure held.", "Cooled in UppASD, the model ends in a spiral or canted state, 0.32 meV per spin below this order. That gain is 33.4% of the cooled state's energy. In that state the Ni–Ni pairs at 4.89 Å that are parallel in this order have a mean cosine of −0.50, and the Ni–Ni pairs at 4.89 Å that are opposed in this order have a mean cosine of −0.50.", "In a classical Monte Carlo (UppASD) the cooled state orders at 2.3 K, against 7.4 K in mean field. Since that state isn't the collinear order that was calculated, neither of its temperatures is given as a value. In one direction its order has next to no stiffness, since its layers or chains are hardly coupled or since couplings cancel, and a lone layer or chain of such spins never quite orders. So the Monte Carlo's figure is only an estimate: the temperature at which the order spreads across the finite sample that was simulated, or across one of its layers. Whether and where the real crystal orders would depend on its anisotropy and on quantum fluctuations, which are left out."]}, "run_times": {"this_property": ["r²SCAN+U+rVV10 single point, 16 runs (spin-polarised): from 10 s (18 atoms, 40 k-points) to 24 s (36 atoms, 24 k-points) on 16 vCPUs (AMD EPYC), summing to 4.1 min.", "r²SCAN+U+rVV10 single point, 2 runs (18 atoms, 49 k-points, spin-polarised): 13 to 14 s each on 4 vCPUs (AMD EPYC).", "UppASD, classical Heisenberg Monte Carlo temperature scan with the model's ground state (2 spins and 18 couplings per cell, supercells of some thousands of spins): 40 s on 16 vCPUs (Intel Xeon).", "Together these used 79 vCPU-minutes."]}}